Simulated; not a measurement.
{"formula": "CaPtZn", "space_group": "P6_3/mmc", "property": "orbital make-up of the electronic states", "method": {"name": "r²SCAN, with Löwdin's projections of the states", "program": "our DFT code", "known_error": "In our tests on 61 crystals, our DFT code and VASP agreed within 0.05 eV on a centre and 1 point on a share nine times in ten, but another choice of orbitals often changes a share by 10 to 60% of itself, and typically moves a centre by 0.1 eV, or by 0.3 for an early metal's d and 0.7 for a metal's p."}, "notes": ["Our DFT code projects the states on free atoms' orbitals, made orthogonal by Löwdin's method, and our own script averages over energy, so counts and shares are approximate.", "A shell's centre is the mean energy of the middle 80% of its filled states, over all its element's atoms, and its marks are the means around their 10% and 90% points. Its count includes its share of the bonds, so a formally empty shell has one too.", "In our tests against measurement (in arXiv:1505.05245 and arXiv:2007.11150), r²SCAN put the d states of Zn and Cd 1.6 to 3.2 eV too high.", "Energies are from the Fermi level, and states are counted down to −12 eV, or −17 for Zn 3d. A shell may have gaps between its marks, so its centre is a mean and needn't be a level. Weight in a distant band can pull a mark far out, and the centre too.", "Densities of states are of both spins, and are converged to about 5%, except beside narrow peaks and in dips. Those at the Fermi level are averaged over about 0.1 eV, so beside a steep edge they take in its tail.", "The empty d shell of Ca is projected on for the shares, and not for the counts.", "The d shell of Ca is wide enough to take in part of the neighbours' states, so its weight at the Fermi level can be too high.", "These states are calculated without spin–orbit coupling, which would split Pt 5d."], "caution": "Some of these results are doubtful; see the notes after them.", "values": {"filled_shells": {"Pt 5d": {"electrons_per_atom": 9.5, "centre_eV": -3.05, "lower_mark_eV": -4.4, "upper_mark_eV": -2.3}, "Zn 3d": {"electrons_per_atom": 10.0, "centre_eV": -7.45, "lower_mark_eV": -7.6, "upper_mark_eV": -7.2}}, "states_at_the_fermi_level_per_eV_per_atom": 0.36, "mean_states_per_eV_per_atom_in_ranges_from_the_fermi_level": {"−1.5 to 0 eV": 0.26, "−0.3 to 0 eV": 0.3, "0 to 0.3 eV": 0.41, "0 to 1.5 eV": 0.52}, "shares_at_the_fermi_level_percent": {"Ca 3d": 24, "Pt 5d": 14, "Zn 3d": 1, "the rest": 62}, "states_at_the_fermi_level_per_eV_per_atom_of_its_element": {"Ca 3d": 0.26, "Pt 5d": 0.15, "Zn 3d": 0.008}}, "structure": {"cell": {"a": 4.333, "c": 7.65}, "sites": [["Ca", "2a", 0, 0, 0], ["Pt", "2c", "1/3", "2/3", 0.25], ["Zn", "2d", "1/3", "2/3", 0.75]], "relaxed_in": "r²SCAN", "starting_structure": "a calculated one from the Open Quantum Materials Database"}, "ground_state": {"method": "r²SCAN", "program": "our DFT code", "energy_above_hull_meV_per_atom": 61, "magnetic_order": "none"}, "notes_on_the_results": {"notes": ["Within 1.5 eV of the Fermi level the density of states, per eV and atom and averaged over about 0.1 eV, is highest (0.63) at +1.25 eV. Within 1.5 eV of the Fermi level it is lowest (0.21) at −0.60 eV.", "The rest of the states lies in shells that aren't named, such as most elements' outer s, or in no orbital, as between the atoms. At the Fermi level it is so large that the named shells are a poor description. Most metals' empty p shells aren't projected on, so their neighbours' counts and shares take in part of that weight.", "The remaining notes are on the crystal's structure and ground state.", "The crystal lies 61 meV per atom above another structure of this formula, one built by analogy with a form of CaPdZn, in space group Pnma."]}, "run_times": {"this_property": ["Our DFT code, r²SCAN single point with density of states, 2 runs (6 atoms, 500 k-points, 2,916-point k-mesh for the density of states): 27 s each on 4 vCPUs (Intel Xeon).", "Of these, the runs added for the analysis of the shells (methods run: r²SCAN) used 1.8 vCPU-minutes.", "Of these, the runs added for the analysis of the Fermi level (methods run: r²SCAN) used 1.8 vCPU-minutes.", "A calculation may also rest on runs that weren't added for it."]}}